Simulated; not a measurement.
{"formula": "SrAs2O4", "space_group": "C2/m", "property": "band gap under pressure", "method": {"name": "r²SCAN+rVV10, from cells of slightly less and more volume with the shape and atoms relaxed, at 0 K", "program": "dft", "known_error": "In our tests of r²SCAN on nine mostly stiff crystals without moments, the gap's dE/d ln V was on average 1.0 eV from the measured one and its dE/dP 7 meV per GPa, though a soft crystal's error per GPa can be many times that."}, "notes": ["Its molecules, chains or layers are only weakly bound to one another, so the modulus, and any slope per GPa, is rough.", "The remaining notes are on the crystal's structure and ground state.", "The gap in r²SCAN+rVV10 is typically 20 to 30% too narrow, by our tests."], "caution": "Some of these results are doubtful; see the notes after them.", "values": {"gap_slope_with_pressure_meV_per_GPa": -79.0, "gap_slope_with_log_volume_eV": 1.81, "least_direct_gap_slope_with_log_volume_eV": 1.24, "hydrostatic_bulk_modulus_GPa": 22.9}, "structure": {"cell": {"a": 17.894, "b": 4.121, "c": 6.495, "beta": 94.86}, "sites": [["Sr", "4i", 0.2469, 0, 0.249], ["As", "4i", 0.093, 0, 0.7891], ["As", "4i", 0.4069, 0, 0.5669], ["O", "4i", 0.1007, 0, 0.5106], ["O", "4i", 0.1853, 0, 0.8927], ["O", "4i", 0.3139, 0, 0.6198], ["O", "4i", 0.3963, 0, 0.2854]], "relaxed_in": "r²SCAN+rVV10", "starting_structure": "a guess, made by putting other elements into another crystal's structure, and relaxing or resizing it with learned potentials"}, "ground_state": {"method": "r²SCAN+rVV10", "program": "dft", "energy_above_hull_meV_per_atom": 65, "band_gap_eV": 4.01, "magnetic_order": "none"}, "notes_on_the_results": {"notes": ["With 2% less and more volume (steps of 0.02 in ln V), and the shape and atoms relaxed, the pressure changes by +0.49 and −0.43 GPa, which is a bulk modulus of 22.9 GPa. Each 1% of volume changes a by 0.47%, b by 0.07% and c by 0.50%, and the angles too.", "The r²SCAN+rVV10 gap changes by −34 meV when squeezed and by +38 meV when stretched, so dE/d ln V is 1.81 eV and dE/dP is −79.0 meV per GPa.", "The least direct gap changes by −27 meV when squeezed and by +22 meV when stretched, so its dE/d ln V is 1.24 eV and its dE/dP is −54.0 meV per GPa.", "A small strain leads to a lower energy, so the structure may be unstable, and these results are for it with its symmetry kept.", "The remaining notes are on the crystal's structure and ground state.", "Another structure of this formula, one built by analogy with a form of SrBi₂O₄, in space group C2, lies 52 meV per atom below the crystal."]}, "run_times": {"this_property": ["r²SCAN+rVV10 relaxation in a fixed cell, 9 runs (14 atoms, 162 k-points): from 8 s (1 step) to 41 s (6 steps) on 16 vCPUs, summing to 2.7 min.", "r²SCAN+rVV10 single point with band energies, 3 runs (14 atoms, 36 k-points, bands at 50 k-points): 5 to 7 s each on 16 vCPUs (AMD EPYC), summing to 17 s.", "Together these used 48 vCPU-minutes."]}}